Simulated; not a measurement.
{"material": "amorphous Al₈₀P₂₀ oxide", "family": "silicate glasses and oxynitrides", "design": {"base": "Al", "second": "P", "second_percent": 20, "third": null, "third_percent": 0, "fourth": null, "fourth_percent": 0, "nitrogen": 0}, "nominal_atomic_percent": {"Al": 29.63, "O": 62.96, "P": 7.41}, "method": "One cell of this glass, which learned potentials quenched from the melt and DFT then relaxed. One cell's values scatter about the glass's. Springs kept the hot anions from pairing. So fast a quench leaves more disorder than a real glass has, and the composition may really crystallise or unmix. VASP then calculated the cells in r²SCAN+rVV10 at one k-point, without spin. A cell counts as relaxed if no force is over 0.15 eV/Å. A learned potential proposes how the ions follow a strain or a field, and directions in which it slides are pinned. That can leave one cell's modulus a fifth too high. The moduli are Voigt's averages, an upper bound. Neighbours are counted within 1.32 times the cation's usual distance to its three nearest anions, and their means are over the cations. The mean bond length averages each kind of bond's median. The formation energy is from the elements' crystals and molecules, whose runs had their own cutoff and k-meshes, with no correction. The electrons' responses are plain r²SCAN's. The spectrum is of independent electrons on a finer mesh, with the empty bands raised by HSE06's shift. Tauc's line is fitted where α is 30,000 to 200,000 per cm, and no gap is given where it ends well below the cells' lowest transitions. The index is at 633 nm, from ε∞ in a finite field, with that spectrum's dispersion.", "check_against_measurements": {"summary": "Against measurements on dense films and bulk glasses of oxides and oxynitrides, this method's mean error, and its root-mean-square error in a change, were: density 1% low and 5% (45 cases); Young's modulus 18% low and 21% (29 cases); index 1% high and 3% (34 cases); dielectric constant κ 3% low and 37% (76 cases); Tauc gap 13% low and 23% (31 cases, and 1 with no value). Over amorphous materials of all sorts, they were 1% high and 2% for 50 bond lengths, and 1% high and 13% for 53 coordination numbers. No formation energy or thermal conductivity was compared.", "properties": {"density": {"bar": "met", "least_change_taken_as_resolved": "12%"}, "Young's modulus": {"bar": "missed, with an error in a change of 21% (23% among films), against a bar of 11% and 64% for predicting no change", "least_change_taken_as_resolved": "26%"}, "refractive index": {"bar": "missed, with an error in a change of 4.1% among films, against a bar of 3.5% and 19% for predicting no change", "least_change_taken_as_resolved": "7%"}, "dielectric constant κ": {"bar": "missed, with an error in a change of 37% (45% among films), against a bar of 15% and 90% for predicting no change", "least_change_taken_as_resolved": "45%"}, "Tauc gap": {"bar": "missed, with an error in a change of 23%, against a bar of 9% and 39% for predicting no change", "least_change_taken_as_resolved": "26%"}, "mean bond length": {"bar": "missed, with an error in a change of 2.7% among films, against a bar of 2% and 22% for predicting no change", "least_change_taken_as_resolved": "4%"}, "mean coordination number": {"bar": "missed, with an error in a change of 13% (15% among films), against a bar of 10% and 69% for predicting no change", "least_change_taken_as_resolved": "17%"}}}, "atoms_in_the_cell": {"Al": 29, "O": 61, "P": 7}, "density_g_per_cm3": 2.798, "youngs_modulus_gpa": 104.906, "mean_coordination": 4.333, "mean_bond_length_angstrom": 1.744, "formation_energy_ev_per_atom": -3.028, "static_dielectric_constant": 5.983, "refractive_index": 1.587, "tauc_gap_ev": 6.069, "bulk_modulus_gpa": 81.599, "shear_modulus_gpa": 40.796, "electronic_dielectric_constant": 2.486, "hse06_gap_between_levels_at_gamma_ev": 5.878, "failures": [], "structure_from_the_learned_potential": {"cubic_cell_side_angstrom": 10.526, "positions_angstrom": {"Al": [[9.397, 9.924, 1.435], [3.262, 2.189, 10.455], [7.427, 6.56, 4.889], [6.882, 3.775, 4.088], [2.352, 3.383, 3.705], [1.565, 8.207, 1.178], [5.484, 9.144, 7.824], [10.22, 4.324, 8.848], [3.17, 5.72, 1.572], [8.948, 7.744, 6.84], [4.26, 6.527, 8.005], [2.128, 0.157, 4.726], [7.897, 5.423, 2.061], [2.084, 1.074, 7.972], [5.18, 5.701, 3.202], [9.762, 7.792, 3.219], [7.11, 5.581, 8.142], [7.883, 3.303, 9.277], [0.881, 1.896, 2.195], [8.949, 2.642, 1.081], [4.388, 1.132, 6.1], [4.294, 4.069, 5.949], [9.834, 4.609, 3.605], [2.614, 7.486, 4.041], [5.868, 3.117, 1.102], [6.108, 6.657, 0.194], [7.437, 9.24, 3.913], [4.728, 8.465, 5.243], [4.673, 3.394, 8.472]], "O": [[7.337, 5.458, 0.432], [2.293, 7.075, 2.299], [6.739, 2.041, 4.112], [1.969, 1.445, 3.512], [3.435, 4.542, 2.82], [9.521, 6.135, 2.592], [4.936, 2.591, 6.823], [0.74, 7.536, 4.273], [4.627, 3.341, 10.382], [2.885, 9.177, 0.641], [3.034, 2.387, 8.688], [8.868, 9.766, 10.287], [0.342, 0.955, 8.205], [8.496, 1.939, 8.243], [7.344, 2.537, 0.312], [7.05, 9.538, 8.499], [4.718, 7.78, 6.915], [1.856, 2.161, 0.839], [2.848, 3.507, 5.3], [4.147, 0.651, 10.463], [2.869, 6.998, 8.919], [9.308, 9.522, 6.746], [0.032, 7.01, 6.711], [9.69, 3.33, 10.192], [4.61, 9.018, 9.353], [8.226, 4.763, 4.622], [9.643, 1.433, 6.091], [2.634, 0.819, 6.317], [6.168, 10.295, 3.205], [0.676, 3.512, 3.028], [4.121, 4.867, 7.528], [2.468, 10.166, 8.906], [0.903, 7.28, 10.377], [2.364, 5.256, 0.118], [6.402, 3.918, 8.499], [3.089, 9.166, 4.578], [5.132, 10.144, 6.444], [4.32, 7.035, 4.091], [6.864, 6.433, 3.171], [8.811, 7.716, 4.799], [0.426, 10.189, 4.943], [8.709, 7.765, 8.697], [0.265, 8.964, 2.009], [0.956, 5.441, 8.669], [5.761, 6.469, 8.975], [7.531, 6.545, 6.701], [6.442, 8.265, 4.95], [5.225, 1.786, 2.087], [9.802, 1.167, 1.705], [0.292, 5.174, 4.997], [7.043, 8.162, 0.09], [8.619, 4.847, 8.56], [8.448, 8.899, 2.514], [4.811, 6.307, 1.361], [8.479, 10.503, 4.589], [4.44, 1.181, 4.344], [8.708, 3.763, 2.39], [5.546, 4.713, 4.869], [10.526, 3.262, 7.469], [2.31, 6.536, 5.661], [6.189, 4.207, 2.466]], "P": [[9.598, 10.448, 5.587], [5.661, 1.177, 3.409], [1.76, 6.257, 9.639], [7.927, 8.794, 9.535], [9.856, 1.904, 7.582], [3.523, 9.881, 9.978], [0.793, 6.504, 5.507]]}}, "structure_relaxed_by_dft": {"cubic_cell_side_angstrom": 10.544, "positions_angstrom": {"Al": [[9.414, 9.943, 1.437], [3.274, 2.185, 10.477], [7.445, 6.58, 4.898], [6.888, 3.789, 4.11], [2.349, 3.384, 3.719], [1.574, 8.227, 1.184], [5.498, 9.155, 7.829], [10.227, 4.337, 8.855], [3.177, 5.726, 1.583], [8.967, 7.758, 6.858], [4.265, 6.536, 8.019], [2.132, 0.154, 4.744], [7.909, 5.432, 2.072], [2.091, 1.08, 7.98], [5.19, 5.71, 3.216], [9.777, 7.806, 3.222], [7.114, 5.58, 8.149], [7.892, 3.301, 9.284], [0.886, 1.89, 2.205], [8.967, 2.65, 1.074], [4.406, 1.129, 6.109], [4.288, 4.075, 5.967], [9.853, 4.612, 3.601], [2.622, 7.503, 4.049], [5.883, 3.133, 1.111], [6.117, 6.66, 0.195], [7.45, 9.254, 3.919], [4.739, 8.473, 5.256], [4.677, 3.397, 8.491]], "O": [[7.343, 5.463, 0.442], [2.305, 7.094, 2.303], [6.757, 2.055, 4.115], [1.966, 1.442, 3.532], [3.431, 4.547, 2.83], [9.533, 6.147, 2.598], [4.932, 2.597, 6.836], [0.74, 7.553, 4.274], [4.638, 3.339, 10.408], [2.895, 9.179, 0.619], [3.046, 2.386, 8.709], [8.868, 9.779, 10.314], [0.346, 0.968, 8.203], [8.51, 1.944, 8.242], [7.357, 2.549, 0.312], [7.057, 9.553, 8.522], [4.733, 7.784, 6.927], [1.871, 2.149, 0.852], [2.838, 3.524, 5.315], [4.157, 0.645, 10.477], [2.864, 7.001, 8.918], [9.32, 9.535, 6.753], [0.024, 7.011, 6.71], [9.702, 3.33, 10.197], [4.609, 9.037, 9.349], [8.243, 4.779, 4.618], [9.657, 1.425, 6.103], [2.649, 0.819, 6.327], [6.191, 10.325, 3.219], [0.674, 3.508, 3.035], [4.126, 4.874, 7.546], [2.468, 10.199, 8.926], [0.916, 7.298, 10.4], [2.381, 5.28, 0.118], [6.406, 3.919, 8.518], [3.097, 9.181, 4.587], [5.144, 10.156, 6.453], [4.327, 7.042, 4.105], [6.876, 6.442, 3.185], [8.826, 7.739, 4.802], [0.429, 10.212, 4.966], [8.723, 7.791, 8.713], [0.267, 8.982, 2.011], [0.946, 5.454, 8.706], [5.769, 6.468, 8.99], [7.549, 6.554, 6.713], [6.453, 8.281, 4.957], [5.256, 1.791, 2.092], [9.821, 1.171, 1.701], [0.291, 5.195, 4.984], [7.048, 8.164, 0.081], [8.624, 4.85, 8.565], [8.466, 8.92, 2.519], [4.821, 6.305, 1.368], [8.502, 10.514, 4.595], [4.462, 1.192, 4.354], [8.731, 3.777, 2.378], [5.545, 4.716, 4.886], [10.528, 3.274, 7.472], [2.304, 6.555, 5.669], [6.198, 4.215, 2.484]], "P": [[9.614, 10.46, 5.597], [5.681, 1.187, 3.419], [1.764, 6.272, 9.658], [7.934, 8.808, 9.554], [9.871, 1.912, 7.586], [3.53, 9.898, 9.984], [0.789, 6.52, 5.505]]}}, "run_times": ["melt and quench on the learned potential PET-MAD-S 1.6 (with VASP's single points, to correct its pressure), 6 runs (97 to 103 atoms): 2,834 to 7,873 s each on 4 vCPUs (AMD EPYC, Intel Xeon).", "r²SCAN+rVV10 relaxation in VASP, 6 runs (97 to 103 atoms): 193 to 383 s each on 16 vCPUs (AMD EPYC, Intel Xeon).", "r²SCAN response to a field in VASP, 4 runs (97 to 103 atoms): 511 to 1,259 s each on 16 vCPUs (AMD EPYC, Intel Xeon).", "r²SCAN+rVV10 force constants in VASP, 4 runs (97 to 103 atoms): 395 to 609 s each on 16 vCPUs (AMD EPYC, Intel Xeon).", "r²SCAN+rVV10 elastic constants in VASP, 6 runs (97 to 103 atoms): 557 to 1,097 s each on 16 vCPUs (AMD EPYC, Intel Xeon).", "HSE06 levels in VASP, 4 runs (97 to 103 atoms): 78 to 108 s each on 16 vCPUs (AMD EPYC).", "r²SCAN optical spectrum in VASP, 4 runs (97 to 103 atoms): 278 to 554 s each on 16 vCPUs (AMD EPYC, Intel Xeon)."]}